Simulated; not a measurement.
{"formula": "InAlS2", "space_group": "C2/c", "property": "refractive index and optical absorption", "method": {"name": "r²SCAN+rVV10 by independent particles, moved to HSE06's gap, without excitons, local fields, phonons or spin–orbit coupling", "program": "dft", "known_error": "In our tests on 54 crystals with direct gaps over 1.2 eV, it missed the refractive index measured below the gap by 3% on average, while Abbe numbers were about a quarter too high, and absorption near the edge was often only half the measured."}, "notes": ["Coordinates of k are in the reciprocal axes of the conventional cell."], "caution": "Some of these results are doubtful; see the notes after them.", "values": {"refractive_index_at_long_wavelengths": 2.96, "electronic_permittivity": 8.76, "refractive_index_at_589_nm": 2.64, "refractive_index_at_589_nm_by_polarisation": {"along c": 2.62, "perpendicular to the bc plane": 2.8, "along b": 2.9}, "birefringence_at_long_wavelengths": 1.042, "birefringence_at_589_nm": 0.282, "abbe_number": null, "onset_of_direct_absorption_at_1_per_μm_eV": 1.17, "onset_above_band_gap_eV": 0.23, "onset_of_direct_absorption_at_10_per_μm_eV": 1.34, "direct_absorption_at_589_nm_per_μm": 14, "efficiency_of_an_ideal_solar_cell_0.5_μm_thick_by_direct_absorption_percent": 24.6}, "structure": {"cell": {"a": 9.876, "b": 8.133, "c": 5.87, "beta": 126.24}, "sites": [["In", "4e", 0, 0.0687, 0.25], ["Al", "4e", 0, 0.5109, 0.25], ["S", "8f", 0.1513, 0.3492, 0.64]], "relaxed_in": "r²SCAN+rVV10", "starting_structure": "a calculated one from the Alexandria database"}, "ground_state": {"method": "r²SCAN+rVV10", "program": "dft", "energy_above_hull_meV_per_atom": 62, "magnetic_order": "none"}, "notes_on_the_results": {"notes": ["Every transition is moved up by 0.25 eV, which makes the least direct gap 1.17 eV, as in HSE06. The band gap in HSE06 is 0.94 eV, and without phonons nothing is absorbed between the two.", "The transition across r²SCAN+rVV10's least direct gap, at a point near k = (0, 0.92, 0), is allowed: its Kane energy 2|p|²/m is 3.80 eV, as a mean over polarisations.", "Some polarisation reaches 1 per μm at 1.17 eV, and at 2.01 eV all of them do, a spread of 0.84 eV. The first polarisation lies along c and the last perpendicular to the bc plane, 89° apart.", "Up to 8 eV, the mean ε₂, smoothed by 0.1 eV, has peaks of 6.2 at 1.6 eV, 4.3 at 2.8 eV, 9.0 at 4.4 eV and 8.3 at 5.1 eV.", "Light of 589 nm lies above the direct gap, so the index there is the real part of a complex one, which we haven't tested and which can change fast with the wavelength. The mean index rises by 0.0852 from 656 to 486 nm, for an Abbe number of 19.3, which doesn't count, since the crystal absorbs at or near those wavelengths.", "Sunlight (AM1.5G) offers 51.5 mA/cm² above the band gap of 0.94 eV, of which a film 500 nm thick on a mirror, with no reflection at its front, absorbs 41.5 by direct transitions. With only the radiative loss of a perfect absorber with that gap, a film's efficiency would be 24.6%.", "The onsets share the error of HSE06's gap. In our tests on 27 semiconductors to which it gave under 1 eV, HSE06 missed the measured gap by 0.2 eV on average.", "The remaining notes are on the crystal's structure and ground state.", "The crystal's relaxation began in space group P-1 with 8 atoms in the primitive cell, and ended within 0.03 Å of the higher symmetry of space group C2/c.", "The crystal lies 62 meV per atom above another structure of this formula, one from OQMD in space group I4/mcm.", "At its size, the gap in r²SCAN+rVV10 is typically 20 to 40% too narrow, by our tests, and can be under half the real one."]}, "run_times": {"this_property": ["HSE06 single point with band energies (8 atoms, 5×5×5 k-mesh, bands at 8 k-points): 22 s on 16 vCPUs (AMD EPYC).", "r²SCAN+rVV10 single point with independent-particle optics (8 atoms, 180 k-points, 64 bands, k·p interpolation between the k-points): 25 s on 16 vCPUs (AMD EPYC).", "r²SCAN+rVV10 single point with independent-particle optics (8 atoms, 180 k-points, 1 k-point for the optics, 13 empty bands): 10 s on 16 vCPUs (AMD EPYC).", "Together these used 15 vCPU-minutes."]}}